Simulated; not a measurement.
{"formula": "RuGe", "space_group": "P2_13", "property": "relaxed structure and ground state", "method": {"name": "r²SCAN+D3", "program": "dft", "in_general": "The crystal is relaxed with density functional theory in a plane-wave PAW code, using r²SCAN+D3, with spin. That is r²SCAN, a meta-GGA functional, with the D3(BJ) correction for dispersion forces. DFT starts from a learned potential's guess (PET-MAD or PET-OMat) where that lies near the starting structure, and from the starting structure too where the guess goes far. A few collinear magnetic orders are tried wherever a moment survives, and the relaxation keeps the starting symmetry unless such an order lowers it. All this is at 0 K, for perfectly ordered crystals, without zero-point energy, spin–orbit coupling or a Hubbard U. D3 adds an attraction between pairs of atoms, whose strength goes by their elements and their numbers of neighbours. It is used with Becke–Johnson damping and without its three-body term. D4 has one, but its pair terms differ too, since they depend on charges and have other fitted numbers. In the binding between layers, chains or molecules, that difference outweighed the triples in about half of 38 crystals that we compared. For some elements the pairs' strength can change abruptly with the number of neighbours, which put steps of up to 75 meV per atom in the energies of their measured crystals as we scaled the cells. Such steps turned up with Cr, Mn, Fe, Co, Ni, Ge, Mo, Tc, Ru, Pd, In, Sn, W, Re, Tl and Pb, though seldom with some of them."}, "notes": ["The dispersion term of r²SCAN+D3 can change abruptly with an atom's number of neighbours. As we scaled measured crystals' cells, this put steps of up to 5 meV per atom in the energies of some with Ge, and of up to 7 meV per atom in the energies of some with Ru. We didn't check this crystal or its elements' references for such a step. One could make its cell and energy wrong."], "values": {"volume_Å3_per_atom": 14.08, "density_g_per_cm3": 10.24, "formation_energy_eV_per_atom": -0.296, "band_gap_eV": 0.19, "least_direct_gap_eV": 0.31, "magnetic_order": "none"}, "structure": {"cell": {"a": 4.83}, "sites": [["Ru", "4a", 0.3714, 0.3714, 0.3714], ["Ge", "4a", 0.6633, 0.6633, 0.6633]], "relaxed_in": "r²SCAN+D3", "starting_structure": "a calculated one from the Materials Project", "before_relaxation": {"space_group": "P2_13", "cell": {"a": 4.857}, "sites": [["Ru", "4a", 0.3725, 0.3725, 0.3725], ["Ge", "4a", 0.664, 0.664, 0.664]]}}, "notes_on_the_results": {"notes": ["Relaxed RuGe: space group P2_13, 8 atoms in the primitive cell, 14.08 Å³ per atom, 10.24 g/cm³", "Neighbours: Ru has 7 Ge (1 at 2.44, 3 at 2.47 and 3 at 2.78 Å) and 6 Ru at 2.96 Å. Ge has 7 Ru (1 at 2.44, 3 at 2.47 and 3 at 2.78 Å). The shortest Ge–Ge distance is 3.00 Å.", "Formation energy: −0.296 eV per atom, from hcp Ru (space group P6_3/mmc) and Ge (space group Fd-3m).", "Magnetism: no moments survive from a start with parallel spins.", "Band gap (r²SCAN+D3): 0.19 eV, indirect, from a point near k = (0.21, 0, 0) to a point near k = (0.25, 0.25, 0). The least direct gap is 0.31 eV, at a point near k = (0.33, 0, 0.13). Here k is in the reciprocal axes of the conventional cell."]}, "run_times": {"this_calculation": ["r²SCAN+D3 single point, 4 runs (8 atoms): from 4 s (5×5×5 k-mesh, light settings) to 6 s (432 k-points) on 4 vCPUs (AMD EPYC), summing to 21 s.", "r²SCAN+D3 relaxation (8 atoms, 250 k-points, 5 steps): 8 s on 4 vCPUs (AMD EPYC).", "r²SCAN+D3 single point with band energies, 3 runs (8 atoms, 250 k-points): from 5 s (bands at 17 k-points) to 9 s (bands at 71 k-points) on 4 vCPUs (AMD EPYC), summing to 21 s.", "s-dftd3, D3 dispersion energies at several volumes (8 atoms): 1 s on 4 vCPUs (Intel Xeon).", "Together these used 3.4 vCPU-minutes."]}}